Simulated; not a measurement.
{"formula": "MgSnP", "space_group": "C2/m", "property": "optical response and colour of a metal", "method": {"name": "r²SCAN+rVV10", "program": "dft", "known_error": "In our tests on 21 metals, its reflectance near 633 nm missed the measured one by 4 percentage points in the median, but by 19 to 28 in copper, TiN and AuAl₂, and in an earlier test by 38 in VN."}, "notes": ["The spectrum is that of independent particles, without local fields or spin–orbit coupling. The free electrons' damping isn't calculated, but taken as 0.1 eV. The transitions between bands are smeared by 0.1 eV, and their lifetimes, which would smooth peaks and dips, are left out.", "A reflectance is a flat surface's at normal incidence, and the colour is that of its mirror reflection in daylight. They and ε are means over polarisations. The film is free-standing and has that mean ε, and the sunlight is AM1.5G. The sphere is far smaller than the wavelength, and a value for a range is a mean over photon energy. The dip is the lowest clear local minimum from 390 to 750 nm, and its place is only rough."], "caution": "Some of these results are doubtful; see the notes after them.", "structure": {"cell": {"a": 7.697, "b": 4.456, "c": 9.462, "beta": 105.35}, "sites": [["Mg", "4i", 0.1385, 0, 0.375], ["Sn", "4i", 0.3143, 0, 0.9431], ["P", "4i", 0.2083, 0, 0.6686]], "relaxed_in": "r²SCAN+rVV10", "starting_structure": "a calculated one from the Alexandria database"}, "values": {"unscreened_plasma_energy_of_free_electrons_eV": null, "polarisation_of_plasmon_and_onset": "none, as they are those of the mean ε", "lowest_plasmon_eV": null, "interband_onset_eV": null, "reflectance_percent": {"450 nm": 35, "550 nm": 31, "633 nm": 33, "650 nm": 33}, "permittivity_at_633_nm": {"ε1": 11, "ε2": 5.4}, "dip_in_reflectance": {"wavelength_nm": 520, "reflectance_percent": 29}, "interband_ε2": {"0.5 eV": 2.7, "0.75 eV": 3.8, "1 eV": 3.2, "1.25 eV": 6.1, "1.5 eV": 6.5, "2 eV": 5.6, "3 eV": 10, "5 eV": 13}, "colour_CIELAB": {"L*": 63, "a*": 6, "b*": -4, "C*": 7}, "sunlight_absorbed_by_an_opaque_piece_percent": 66, "daylight_through_a_10_nm_film_percent": 50, "width_of_hyperbolic_range_eV": 0.0, "absorption_of_a_small_sphere_in_water_um2_per_um3": {"400 to 700 nm": 6.6, "700 to 1350 nm": 3.2}, "mean_interband_ε2_from_800_to_2500_nm": 4.5}, "ground_state": {"method": "r²SCAN+rVV10", "program": "dft", "energy_above_hull_meV_per_atom": 96, "magnetic_order": "none"}, "notes_on_the_results": {"notes": ["In this method it is a semimetal, whose few free carriers depend on how the Fermi level is smeared. Their plasma energy comes out about 0.1 eV (0.1 at 4° from a, 0.1 along b and 0.0 nearly perpendicular to the ab plane), which is too rough to count as a value, and the plasmon gets none either.", "Up to 8 eV, the mean ε₂ of the transitions between bands has local peaks of 7.1 at 1.4 eV, 18 at 3.7 eV and 14 at 4.8 eV. It is already over 1 at 0.3 eV, the lowest energy that is looked at, so no onset is given.", "At 633 nm, depending on the polarisation, the reflectance runs from 29 to 39%, a contrast of 9 points by the unrounded values.", "Between 0.5 and 5 eV, a small sphere of it in water absorbs with its most prominent peak at 2.24 eV, where its cross-section for each volume is 9.2 μm² per μm³ and ε is 4.9 + 5.8i for the polarisation that absorbs most. By 5 eV that cross-section has risen further, to 39. The sphere's plasmon needs ε₁ near −3.5 and a small ε₂.", "From 3.65 eV to 4.91 eV, ε₁ is negative for one polarisation and positive for another. But to count as hyperbolic it has to be larger in size than ε₂ in both, and no such range is 0.05 eV wide. Within that stretch it comes nearest at 4.52 eV, where ε is −4.7 + 14i perpendicular to the ab plane and 6.3 + 12i along a.", "The remaining notes are on the crystal's structure and ground state.", "The ground state's bands, in r²SCAN+rVV10, touch or overlap only slightly, and that functional can close a real gap."]}, "run_times": {"this_property": ["r²SCAN+rVV10 single point with independent-particle optics (6 atoms, 200 k-points, 74 bands, k·p interpolation between the k-points): 44 s on 4 vCPUs (AMD EPYC)."]}}